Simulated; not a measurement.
{"formula": "Pt(HF2)F4", "space_group": "C2/m", "property": "altermagnetism and spin splitting", "method": {"name": "r²SCAN+rVV10", "program": "dft", "known_error": "Its classing of a given order agreed with a second analysis for all 137 antiferromagnets in our tests, so it is as sure as the calculated order and structure."}, "notes": ["The values leave out spin–orbit coupling.", "The remaining notes are on the crystal's structure and ground state.", "Without a U, the gap in r²SCAN+rVV10 of a compound with moments on an open d shell can be several times too narrow.", "With spin–orbit coupling a gap in r²SCAN+rVV10 is usually too narrow, so it needn't be nearer the real one than the gap without.", "The magnetic orders were compared without spin–orbit coupling, which is strong on Pt, and can change which is lowest.", "r²SCAN+rVV10 can choose the wrong magnetic order, or give one to a crystal that really has none."], "structure": {"cell": {"a": 4.976, "b": 8.273, "c": 5.249, "beta": 117.4}, "sites": [["Pt", "2a", 0, 0, 0], ["H", "2c", 0, 0, 0.5], ["F", "4i", 0.1777, 0, 0.7364], ["F", "8j", 0.229, 0.3412, 0.7686]], "relaxed_in": "r²SCAN+rVV10", "starting_structure": "a calculated one from the Alexandria database"}, "values": {"is_altermagnet": false, "largest_spin_moment_within_a_sphere_μB": 0.36}, "ground_state": {"method": "r²SCAN+rVV10", "program": "dft", "energy_above_hull_meV_per_atom": 4, "magnetic_order": "antiferromagnetic"}, "notes_on_the_results": {"notes": ["In the calculated order, spins are parallel out to 4.98 Å, and opposed in all of the Pt–Pt pairs at 5.25 Å and in all at 5.32 Å. The real crystal's pattern can be another.", "It isn't an altermagnet, since a translation takes one spin's atoms to the other's, which makes the two spins' bands the same at every k-point. None of the orders that were searched is one."]}}